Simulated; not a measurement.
{"formula": "CuN3", "space_group": "I4_1/amd", "property": "the gap in a hybrid whose exact exchange follows the crystal's screening at every distance", "method": {"name": "a range-separated dielectric-dependent hybrid, starting from the crystal as relaxed in r²SCAN", "program": "dft", "run_in": "DD-RSH-CAM with spin–orbit coupling", "in_general": "DD-RSH-CAM (Chen et al., 2018, Phys. Rev. Materials 2, 073803) has full exact exchange at short range, and at long range a share 1/ε∞, by r²SCAN. Elements beyond Ni bring spin–orbit coupling, except beside some lanthanides. Zero-point motion is omitted. On 37 semiconductors without O or Cu, at measured cells, its mean error was 0.16 eV, and plain HSE06's 0.22. Many oxides' gaps are 0.5 to 1 eV too wide. The DFT code gives the permittivity, the screening and the levels. Our own scripts fit the range, and find the band edges, taking levels between the k-mesh's points from a like hybrid of shorter range.", "caveats": ["In our tests DD-RSH-CAM gives Cu₂O its measured gap, but makes those of CuCl, CuBr and CuI 0.5 to 0.8 eV too wide."]}, "notes": ["The DFT code calculated the crystal as relaxed in r²SCAN, with no atom moved, and made its orbitals self-consistent in the dielectric-dependent hybrid DD-RSH-CAM. Here its share of exact exchange falls from 100% at short range to 18.3% at long range, and the rest is PBE's. The share is half way down when two electrons are 0.37 Å apart.", "In our tests DD-RSH-CAM gives Cu₂O its measured gap, but makes those of CuCl, CuBr and CuI 0.5 to 0.8 eV too wide."], "caution": "Some of these results are doubtful; see the notes after them.", "values": {"band_gap_by_DD-RSH-CAM_in_eV": 3.54, "excess_of_the_least_direct_gap_over_the_band_gap_by_DD-RSH-CAM_in_eV": 0, "electronic_permittivity_by_r²SCAN": 5.46, "inverse_range_of_the_screening_in_Å⁻¹": 1.28}, "structure": {"origin_choice": 2, "cell": {"a": 8.355, "c": 5.779}, "sites": [["Cu", "8c", 0, 0, 0], ["N", "8d", 0, 0, 0.5], ["N", "16h", 0, 0.0562, 0.6864]], "relaxed_in": "r²SCAN", "starting_structure": "a measured one from the Crystallography Open Database"}, "notes_on_the_results": {"notes": ["The share at long range is the inverse of the electronic permittivity, which by perturbation theory in r²SCAN is 5.46, the mean of the principal values 3.87, 3.87 and 8.63. One share is a rough description of screening that differs so much by direction.", "The inverse range, μ = 1.28 Å⁻¹, is fitted to the screening, as calculated at 872 wavevectors in the random-phase approximation on r²SCAN's bands.", "Band gap in DD-RSH-CAM, with spin–orbit coupling: 3.54 eV, direct, at Γ. Without the coupling the band gap is the same."]}, "run_times": {"this_calculation": ["r²SCAN DFPT permittivity and Born charges with their ground state (16 atoms, 108 k-points, 576-point k-mesh for the field's response in a reduced basis): 3.3 min on 16 vCPUs (AMD EPYC).", "RPA@r²SCAN dielectric matrix at one q-point with its ground state (16 atoms, 3 k-points, 841 empty bands, 150 eV screening cutoff): 10 s on 16 vCPUs (AMD EPYC).", "DD-RSH-CAM single point (16 atoms, 5×5×5 k-mesh): 34 s on 16 vCPUs (AMD EPYC).", "DD-RSH-CAM's screened stand-in single point with band energies (16 atoms, 5×5×5 k-mesh, bands at 3 k-points): 64 s on 16 vCPUs (AMD EPYC).", "r²SCAN+SOC single point with band energies (16 atoms, 32 k-points, with a search for the band edges over many further k-points): 41 s on 16 vCPUs (AMD EPYC).", "DD-RSH-CAM+SOC single point (16 atoms, 5×5×5 k-mesh): 14 min on 16 vCPUs (AMD EPYC).", "Together these used 5.4 vCPU-hours."]}}